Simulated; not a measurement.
{"material": "amorphous SiO₂/largely crystalline HfO₂ with an oxide layer of 75% Gd and 25% Ge", "family": "dipole layers between amorphous silica and largely crystalline hafnia", "design": {"dopant": "Ge", "codopant": "Gd", "share": 75}, "added_cations_1e14_per_cm2": {"Gd": 5.44, "Ge": 1.81}, "method": "Learned potentials made this structure. NEP89 quenched the two films, and PET-MAD relaxed them, and then, with every mass set to 25 u, melted the middle of the stack at 5000 K, held it at 3200 K for 4.5 ps, cooled it to 1400 K in 9 ps and then to 100 K, and relaxed it. r²SCAN in VASP at 420 eV (PAW, Γ point, dipole correction) then relaxed it for up to 12 steps, towards 0.12 eV/Å. Atoms tagged 0 stayed where the potentials put them, and those tagged 2 moved as one body. A threshold shift is the vacuum step of a blank, which is the same stack with a layer of HfO₂, less this stack's. The learned potential is poor for open 4f shells, so it melted Y in place of Gd, and only the DFT relaxation tells the two apart. There Gd is trivalent, with its 4f electrons held in the core, so their levels are left out of the gap. Our DFT code has no PAW file of Eu, Gd or Yb with 4f in the core, so VASP calculated these cells. The undoped ones are our DFT code's.", "check_against_measurements": "This method missed its check: for six elements, differences between mean shifts were 0.32 V off, where 0.25 was allowed and predicting no change gives 0.44. That supports a large change's direction, and not its size. The other quantities are unchecked. Measured with Gd alone, in other stacks: about −0.35 V from a cap of unknown dose, though +0.11 V without the gate's silicon overlayer (Caraveo-Frescas et al., Applied Physics Letters, 2012). No measured shift was compared for Ge.", "limits": "There is no silicon channel, gate metal or fixed charge, and the layer was put at the interface by hand. The potentials have no explicit long-range electrostatics. PET-MAD's energies favour large dipoles more than r²SCAN's do, so it probably exaggerates differences between layers. The slab's free faces can set its gap. The melt's height is fixed by an assumed volume for each oxide, which the added thickness mostly repeats.", "note": "This is one small glass. Its step scatters from glass to glass by 0.6 to 1.2 V, depending on the layer, so only the mean of many is a prediction. A state's shares are of its weight inside VASP's PAW spheres, and another division would give other shares.", "zero_of_the_shifts": "The blank only adds HfO₂ to HfO₂, which should shift nothing, yet its vacuum step lies 0.26 ± 0.05 V from that of the stack with no layer, for an unknown cause. So the zero of these shifts is unsure by about that much, and those from the blank were mostly more negative than the measured ones.", "threshold_shift_of_all_cells_V": {"mean": -0.382, "standard_error": 0.074, "cells": 127, "mean_from_the_stack_with_no_layer": -0.122}, "r2SCAN": {"vacuum_step_hafnia_less_silica_eV": -2.099, "slab_gap_eV": 3.357, "highest_filled_state_shares": {"O": 0.94, "Si": 0.0, "Hf": 0.0, "Gd": 0.06, "Ge": 0.0}, "lowest_empty_state_shares": {"O": 0.14, "Si": 0.0, "Hf": 0.86, "Gd": 0.0, "Ge": 0.0}, "threshold_shift_V": 0.409, "largest_force_left_eV_per_angstrom": 1.339, "dopants": {"Gd": {"effective_coordination_number": 4.89, "oxygen_bond_angstrom": 2.282, "share_of_its_oxygens_on_Si": 0.48, "share_of_its_oxygens_on_Hf": 0.56}, "Ge": {"effective_coordination_number": 3.97, "oxygen_bond_angstrom": 1.776, "share_of_its_oxygens_on_Si": 0.38, "share_of_its_oxygens_on_Hf": 0.5}}, "Si_O_Si_bridges": 39, "oxygens_on_one_Si": 18, "O_O_bonds": 0}, "structure_from_the_learned_potentials": {"cell_angstrom": [10.5, 10.5, 29.0], "elements": "O O O O O O O O O Si O O Si Si O Si Si Si O O O O O O O Si O O O O O Si O O O O O O O O O O Si Si Si O Si O O O Si O O O Si Si O O Si Si Si O Si O Si Si O O Si O Si Si O Hf O O O O O O O Hf Hf O O O Hf Hf O Hf O O O Hf Hf O Hf O O O Hf O O O O O O Hf O O O O Hf O O Hf O Hf Hf O O O O Hf O Hf O O O O O Hf O Hf Hf O Hf Hf O Hf O Hf O O O Gd O O O O O O Gd Gd O Gd Gd O O Gd Ge O Ge O O", "tags": "100100010010101110101101110110001101111000110010000000101110111110110000222121121221112121122211111112121211212221111122122112111222221221222122111111111111111111111", "positions_angstrom": [[4.952, 3.282, 9.857], [7.977, 2.748, 6.815], [0.426, 9.484, 7.398], [6.053, 10.104, 13.167], [2.584, 2.646, 5.688], [4.185, 0.449, 6.149], [9.515, 9.741, 5.211], [1.721, 5.711, 9.904], [2.039, 4.202, 7.714], [7.746, 1.691, 8.011], [0.911, 0.234, 9.998], [6.371, 1.012, 7.554], [2.306, 0.836, 9.459], [0.568, 9.525, 5.771], [5.739, 2.57, 14.578], [5.247, 4.847, 9.521], [1.711, 6.676, 11.202], [9.56, 9.828, 8.185], [5.563, 0.753, 10.094], [1.297, 8.131, 5.274], [8.525, 6.083, 10.077], [3.36, 10.134, 9.662], [8.597, 4.931, 5.574], [0.582, 6.48, 12.341], [7.509, 2.269, 9.504], [2.033, 1.257, 14.901], [0.085, 3.268, 6.186], [9.604, 3.545, 17.094], [5.126, 7.62, 12.883], [8.351, 9.051, 7.43], [9.152, 0.88, 8.015], [5.559, 10.349, 6.807], [3.205, 1.924, 15.816], [5.412, 5.757, 10.864], [2.138, 6.81, 7.45], [2.499, 2.027, 10.571], [9.617, 9.15, 9.688], [6.451, 2.572, 11.889], [1.252, 3.579, 12.483], [9.245, 4.48, 8.158], [2.243, 1.184, 7.84], [7.773, 6.522, 7.525], [4.76, 6.193, 12.271], [6.144, 8.767, 12.256], [9.147, 3.828, 6.649], [1.614, 5.299, 5.391], [3.406, 3.428, 16.501], [8.038, 7.598, 5.188], [1.598, 0.23, 5.438], [6.657, 4.666, 8.785], [1.607, 3.85, 6.196], [4.051, 5.562, 8.708], [10.165, 6.702, 6.554], [6.602, 9.758, 5.667], [6.107, 2.231, 10.331], [1.216, 6.734, 6.114], [3.898, 8.926, 16.644], [5.343, 5.102, 13.349], [4.948, 9.841, 9.603], [2.69, 1.112, 6.271], [9.74, 5.007, 16.295], [2.287, 1.306, 13.267], [0.396, 9.369, 10.688], [5.512, 8.832, 10.711], [2.416, 2.512, 12.135], [8.066, 5.465, 8.705], [3.214, 4.537, 15.377], [0.049, 9.509, 12.275], [8.619, 6.443, 6.152], [5.19, 9.317, 8.039], [2.451, 5.576, 8.462], [8.099, 9.102, 5.818], [5.474, 3.89, 21.994], [4.004, 7.39, 23.382], [2.709, 2.144, 23.757], [9.31, 0.092, 17.882], [5.151, 9.14, 23.807], [9.178, 2.024, 19.527], [1.814, 7.644, 14.98], [8.004, 3.892, 21.804], [6.697, 2.383, 20.136], [6.591, 5.64, 22.285], [1.34, 2.143, 22.282], [1.792, 10.165, 15.209], [1.541, 5.772, 20.092], [9.437, 10.318, 15.217], [1.341, 9.142, 22.28], [0.342, 9.064, 14.184], [10.402, 2.14, 23.808], [3.828, 0.534, 19.771], [6.738, 5.422, 20.264], [2.71, 9.145, 23.754], [2.708, 5.646, 23.756], [4.004, 0.39, 23.384], [2.373, 3.831, 19.63], [2.419, 0.412, 18.556], [7.546, 0.804, 19.007], [2.318, 3.609, 17.705], [6.999, 9.353, 16.544], [4.894, 3.61, 17.254], [7.603, 7.241, 19.644], [2.754, 7.392, 21.797], [2.402, 7.247, 18.034], [5.149, 5.64, 23.807], [4.199, 8.938, 19.674], [7.959, 5.643, 23.761], [7.427, 1.611, 17.112], [5.44, 8.994, 17.859], [0.224, 3.893, 21.995], [7.119, 9.259, 19.907], [0.225, 7.392, 21.994], [10.403, 9.142, 23.807], [9.255, 7.392, 23.387], [8.998, 7.934, 18.413], [1.327, 2.244, 20.227], [5.496, 3.929, 19.248], [0.615, 1.995, 15.204], [9.482, 1.65, 16.417], [4.003, 3.889, 23.385], [8.004, 0.392, 21.803], [1.126, 8.798, 20.125], [7.96, 2.144, 23.762], [8.006, 7.391, 21.803], [0.341, 7.075, 18.798], [9.328, 5.795, 19.696], [6.592, 2.142, 22.287], [9.544, 7.818, 14.926], [7.256, 4.102, 18.276], [6.011, 7.203, 18.434], [2.754, 0.392, 21.798], [5.476, 0.392, 21.995], [9.257, 0.39, 23.386], [0.226, 0.392, 21.991], [1.339, 5.643, 22.281], [3.314, 7.153, 19.781], [5.151, 2.141, 23.812], [6.592, 9.141, 22.284], [8.986, 8.808, 16.564], [5.478, 7.391, 21.994], [9.254, 3.891, 23.389], [7.96, 9.144, 23.76], [8.537, 3.926, 19.747], [2.752, 3.892, 21.801], [10.401, 5.642, 23.81], [1.534, 8.187, 10.629], [8.783, 6.445, 12.103], [8.366, 2.235, 14.852], [5.49, 0.431, 18.592], [7.619, 8.195, 12.289], [3.084, 6.266, 12.114], [0.608, 8.762, 17.246], [4.046, 5.292, 19.644], [0.472, 0.298, 19.392], [6.795, 0.572, 14.855], [4.031, 2.589, 19.778], [1.879, 5.519, 14.087], [6.956, 3.747, 16.133], [0.024, 4.75, 14.881], [8.358, 4.555, 12.855], [9.768, 3.249, 13.423], [2.227, 8.424, 16.543], [0.158, 5.962, 17.213], [5.405, 3.353, 13.072], [8.231, 5.478, 16.029], [3.798, 3.261, 12.443]]}, "structure_after_r2SCAN": {"cell_angstrom": [10.5, 10.5, 29.0], "elements": "O O O O O O O O O Si O O Si Si O Si Si Si O O O O O O O Si O O O O O Si O O O O O O O O O O Si Si Si O Si O O O Si O O O Si Si O O Si Si Si O Si O Si Si O O Si O Si Si O Hf O O O O O O O Hf Hf O O O Hf Hf O Hf O O O Hf Hf O Hf O O O Hf O O O O O O Hf O O O O Hf O O Hf O Hf Hf O O O O Hf O Hf O O O O O Hf O Hf Hf O Hf Hf O Hf O Hf O O O Gd O O O O O O Gd Gd O Gd Gd O O Gd Ge O Ge O O", "tags": "100100010010101110101101110110001101111000110010000000101110111110110000222121121221112121122211111112121211212221111122122112111222221221222122111111111111111111111", "positions_angstrom": [[4.864, 3.214, 9.644], [7.977, 2.748, 6.815], [0.426, 9.484, 7.398], [5.908, 9.97, 12.992], [2.584, 2.646, 5.688], [4.185, 0.449, 6.149], [9.515, 9.741, 5.211], [1.629, 5.659, 9.86], [2.039, 4.202, 7.714], [7.746, 1.691, 8.011], [0.849, 0.202, 9.956], [6.371, 1.012, 7.554], [2.277, 0.702, 9.388], [0.568, 9.525, 5.771], [5.502, 2.482, 14.389], [5.228, 4.792, 9.472], [1.618, 6.677, 11.114], [9.56, 9.828, 8.185], [5.461, 0.662, 10.079], [1.297, 8.131, 5.274], [8.486, 5.939, 10.172], [3.271, 9.955, 9.599], [8.597, 4.931, 5.574], [0.514, 6.59, 12.326], [7.446, 2.207, 9.531], [1.992, 0.626, 14.572], [0.085, 3.268, 6.186], [9.332, 2.931, 16.433], [5.096, 7.527, 12.825], [8.351, 9.051, 7.43], [9.152, 0.88, 8.015], [5.559, 10.349, 6.807], [3.333, 1.159, 15.42], [5.371, 5.561, 10.899], [2.138, 6.81, 7.45], [2.594, 1.907, 10.431], [9.557, 9.117, 9.652], [6.142, 2.584, 11.778], [0.888, 3.183, 12.193], [9.245, 4.48, 8.158], [2.243, 1.184, 7.84], [7.773, 6.522, 7.525], [4.63, 6.14, 12.214], [6.11, 8.631, 12.129], [9.147, 3.828, 6.649], [1.614, 5.299, 5.391], [3.41, 2.679, 16.159], [8.038, 7.598, 5.188], [1.598, 0.23, 5.438], [6.657, 4.666, 8.785], [1.607, 3.85, 6.196], [4.051, 5.562, 8.708], [10.165, 6.702, 6.554], [6.602, 9.758, 5.667], [5.959, 2.16, 10.22], [1.216, 6.734, 6.114], [3.911, 8.306, 16.311], [5.008, 5.054, 13.37], [4.872, 9.744, 9.579], [2.69, 1.112, 6.271], [9.766, 4.481, 15.949], [2.243, 0.988, 12.968], [0.34, 9.311, 10.624], [5.441, 8.667, 10.612], [2.207, 2.28, 11.952], [8.066, 5.465, 8.705], [3.066, 3.84, 15.135], [0.006, 9.417, 12.191], [8.619, 6.443, 6.152], [5.19, 9.317, 8.039], [2.451, 5.576, 8.462], [8.099, 9.102, 5.818], [5.395, 3.127, 21.551], [3.926, 6.627, 22.938], [2.63, 1.38, 23.314], [9.147, -0.636, 17.47], [5.072, 8.377, 23.364], [9.127, 1.341, 19.035], [1.835, 6.922, 14.739], [7.925, 3.128, 21.361], [6.672, 1.653, 19.712], [6.512, 4.877, 21.842], [1.261, 1.38, 21.839], [1.891, 9.504, 14.689], [1.528, 5.024, 19.696], [9.727, 9.553, 15.011], [1.262, 8.379, 21.836], [0.422, 8.324, 13.825], [10.323, 1.377, 23.365], [3.731, -0.198, 19.354], [6.694, 4.659, 19.862], [2.631, 8.382, 23.311], [2.629, 4.883, 23.312], [3.925, -0.373, 22.941], [2.316, 3.076, 19.227], [2.381, -0.361, 18.092], [7.483, 0.085, 18.56], [2.292, 2.689, 17.344], [6.939, 8.666, 16.291], [4.885, 2.91, 16.896], [7.557, 6.46, 19.206], [2.676, 6.629, 21.354], [2.46, 6.559, 17.744], [5.07, 4.876, 23.364], [4.144, 8.258, 19.356], [7.88, 4.88, 23.318], [7.325, 1.006, 16.803], [5.42, 8.258, 17.578], [0.145, 3.13, 21.552], [7.008, 8.466, 19.447], [0.146, 6.629, 21.551], [10.324, 8.379, 23.364], [9.176, 6.628, 22.944], [8.989, 7.201, 18.034], [1.291, 1.472, 19.81], [5.447, 3.156, 18.847], [0.628, 1.354, 15.067], [9.309, 0.867, 15.916], [3.924, 3.126, 22.942], [7.926, -0.371, 21.359], [1.002, 8.104, 19.746], [7.882, 1.381, 23.319], [7.927, 6.628, 21.36], [0.347, 6.371, 18.476], [9.287, 5.043, 19.291], [6.513, 1.379, 21.844], [9.449, 7.151, 14.44], [7.205, 3.461, 17.89], [5.723, 6.414, 18.26], [2.675, -0.371, 21.355], [5.397, -0.371, 21.552], [9.178, -0.373, 22.942], [0.147, -0.371, 21.548], [1.261, 4.88, 21.838], [3.467, 6.366, 19.397], [5.072, 1.378, 23.368], [6.513, 8.378, 21.841], [8.909, 8.071, 16.153], [5.399, 6.628, 21.551], [9.175, 3.128, 22.945], [7.881, 8.381, 23.317], [8.471, 3.194, 19.342], [2.673, 3.129, 21.357], [10.323, 4.879, 23.366], [1.503, 8.16, 10.496], [8.616, 6.19, 12.313], [8.1, 1.387, 14.431], [5.42, -0.275, 18.185], [7.582, 8.049, 12.128], [2.995, 6.246, 11.967], [0.597, 8.043, 16.942], [4.0, 4.449, 19.269], [0.392, -0.441, 18.884], [5.863, 0.367, 14.983], [3.983, 1.824, 19.39], [1.868, 4.821, 13.72], [7.107, 3.452, 15.734], [-0.164, 4.233, 14.425], [7.919, 4.272, 13.201], [9.286, 2.716, 13.02], [2.249, 7.698, 16.277], [0.334, 5.182, 16.92], [5.091, 3.349, 12.961], [8.333, 5.287, 16.014], [3.388, 3.318, 12.467]]}, "run_times": ["melt and quench of 2 cells with the learned potential PET-MAD, 64 runs (165 atoms): 3,140 to 6,475 s each on 4 vCPUs (AMD EPYC, Intel Xeon).", "r²SCAN relaxation in VASP, 128 runs (165 atoms): 1,196 to 7,557 s each on 16 vCPUs (AMD EPYC, Intel Xeon).", "HSE06 single point in VASP, 4 runs (165 atoms): 1,632 to 2,377 s each on 16 vCPUs (AMD EPYC)."]}